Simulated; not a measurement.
{"formula": "Eu2ScSbO6", "space_group": "Fm-3m", "property": "orbital make-up of the electronic states", "method": {"name": "r²SCAN, with Löwdin's projections of the states", "program": "our DFT code", "known_error": "In our tests on 61 crystals, our DFT code and VASP agreed within 0.05 eV on a centre and 1 point on a share nine times in ten, but another choice of orbitals often changes a share by 10 to 60% of itself, and typically moves a centre by 0.1 eV, or by 0.3 for an early metal's d and 0.7 for a metal's p."}, "notes": ["Our DFT code projects the states on free atoms' orbitals, made orthogonal by Löwdin's method, and our own script averages over energy, so counts and shares are approximate.", "A shell's centre is the mean energy of the middle 80% of its filled states, over all its element's atoms, and its marks are the means around their 10% and 90% points. Its count includes its share of the bonds, so a formally empty shell has one too.", "What a shell has below the lowest energy that is counted, as in the 2s bands of N, O and F, is left out, so its count can be short.", "Energies are from the valence-band top, and states are counted down to −12 eV, or −17 for Sb 5s. A shell may have gaps between its marks, so its centre is a mean and needn't be a level. Weight in a distant band can pull a mark far out, and the centre too.", "The shares of the highest filled and the lowest empty state are means over any states that are degenerate with them. Those within 0.3 eV can differ, since a flatter band nearby can outweigh that state.", "The rest of the states lies in shells that aren't named, such as most elements' outer s, or in no orbital, as between the atoms. At the lowest empty state it is so large that the named shells are a poor description. Most metals' empty p shells aren't projected on, so their neighbours' counts and shares take in part of that weight.", "The d shells of Eu and Sc are wide enough to take in part of the neighbours' states, so their weight in the filled states can be too high.", "These states are calculated without spin–orbit coupling, which would split Eu 4f and Sb 5p.", "The remaining notes are on the crystal's structure and ground state.", "r²SCAN can make the volume of a compound of divalent Eu 5% too small.", "r²SCAN puts europium's filled 4f states too high, so the real gap may be much wider than r²SCAN's.", "With spin–orbit coupling a gap in r²SCAN is usually too narrow, so it needn't be nearer the real one than the gap without.", "r²SCAN can choose the wrong magnetic order, or give one to a crystal that really has none."], "caution": "The crystal's structure or ground state is in some doubt; see the notes after the results.", "structure": {"cell": {"a": 8.06}, "sites": [["Eu", "8c", 0.25, 0.25, 0.25], ["Sc", "4a", 0, 0, 0], ["Sb", "4b", 0.5, 0.5, 0.5], ["O", "24e", 0.2561, 0, 0]], "relaxed_in": "r²SCAN", "starting_structure": "a calculated one from the Open Quantum Materials Database"}, "values": {"filled_shells": {"Eu 5d": {"electrons_per_atom": 0.7, "centre_eV": -5.98, "lower_mark_eV": -8.0, "upper_mark_eV": -4.6}, "Eu 4f": {"electrons_per_atom": 7.0, "centre_eV": -0.12, "lower_mark_eV": -0.2, "upper_mark_eV": 0.0}, "Sc 3d": {"electrons_per_atom": 1.2, "centre_eV": -6.59, "lower_mark_eV": -8.9, "upper_mark_eV": -5.1}, "Sb 5s": {"electrons_per_atom": 0.6, "centre_eV": -11.38, "lower_mark_eV": -11.6, "upper_mark_eV": -11.0}, "Sb 5p": {"electrons_per_atom": 1.0, "centre_eV": -8.27, "lower_mark_eV": -8.7, "upper_mark_eV": -7.5}, "O 2p": {"electrons_per_atom": 5.0, "centre_eV": -5.86, "lower_mark_eV": -8.5, "upper_mark_eV": -4.4}}, "shares_within_0.3_eV_of_the_valence_band_top_percent": {"Eu 4f": 99, "O 2p": 1}, "shares_within_0.3_eV_of_the_conduction_band_bottom_percent": {"Sb 5s": 31, "Sc 3d": 30, "O 2p": 18, "the rest": 20}, "shares_of_the_highest_filled_state_percent": {"Eu 4f": 96, "O 2p": 3}, "shares_of_the_lowest_empty_state_percent": {"Sb 5s": 15, "O 2p": 14, "Eu 4f": 2, "the rest": 69}, "other_spins_edge_below_the_valence_band_top_eV": 3.87, "other_spins_edge_above_the_conduction_band_bottom_eV": 0.01, "top_and_bottom_have_opposite_spins": false}, "ground_state": {"method": "r²SCAN", "program": "our DFT code", "energy_above_hull_meV_per_atom": 84, "magnetic_order": "ferromagnetic"}, "notes_on_the_results": {"notes": ["The remaining notes are on the crystal's structure and ground state.", "Another structure of this formula, one built by analogy with a form of Sr₂ScSbO₆, in space group P2_1/c, lies 28 meV per atom below the crystal.", "Going by its formulas, the lowest mixture of competing phases holds more trivalent Eu than the crystal does. r²SCAN binds that ion too weakly, and so puts the crystal too low against that mixture."]}, "run_times": {"this_property": ["Our DFT code, r²SCAN single point with density of states (10 atoms, 7×7×7 k-mesh, 12×12×12 k-mesh for the density of states, spin-polarised): 21 s on 16 vCPUs (Intel Xeon)."]}}